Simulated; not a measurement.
{"formula": "Sr2TeI2", "space_group": "P-3m1", "property": "refractive index and optical absorption", "method": {"name": "r²SCAN+rVV10 by independent particles, moved to HSE06's gap, without excitons, local fields, phonons or spin–orbit coupling", "program": "dft", "known_error": "In our tests on 54 crystals with direct gaps over 1.2 eV, it missed the refractive index measured below the gap by 3% on average, while Abbe numbers were about a quarter too high, and absorption near the edge was often only half the measured."}, "notes": ["Local fields would lower the index and the absorption most for light polarised perpendicular to its layers. In our tests on four layered semiconductors, that index less the one within the layers was 0.2 to 0.6 too high, so a large birefringence may be half the real one, and a small one many times too small or of the wrong sign. If p, d or f levels of Te and I form a band edge, spin–orbit coupling mixes them, which can shrink the spread between polarisations.", "The onsets share the error of HSE06's gap. In our tests on 150 semiconductors to which it gave 1 to 4 eV, HSE06 missed the measured gap by 0.3 eV on average, and was up to about 1 eV too narrow in ionic ones.", "The remaining notes are on the crystal's structure and ground state.", "The gap in r²SCAN+rVV10 is typically 20 to 30% too narrow, by our tests.", "With spin–orbit coupling a gap in r²SCAN+rVV10 is usually too narrow, so it needn't be nearer the real one than the gap without."], "caution": "Some of these results are doubtful; see the notes after them.", "structure": {"cell": {"a": 4.734, "c": 10.806}, "sites": [["Sr", "2d", "1/3", "2/3", 0.1782], ["Te", "1a", 0, 0, 0], ["I", "2d", "1/3", "2/3", 0.655]], "relaxed_in": "r²SCAN+rVV10", "starting_structure": "a calculated one from the Alexandria database"}, "values": {"refractive_index_at_long_wavelengths": 2.04, "electronic_permittivity": 4.15, "refractive_index_at_589_nm": 2.12, "refractive_index_at_589_nm_by_polarisation": {"across c": 2.13, "along c": 2.11}, "birefringence_at_long_wavelengths": 0.019, "birefringence_at_589_nm": 0.027, "abbe_number": 16, "onset_of_direct_absorption_at_1_per_μm_eV": 4.06, "onset_above_band_gap_eV": 0.55, "onset_of_direct_absorption_at_10_per_μm_eV": 4.16, "direct_absorption_at_589_nm_per_μm": 0, "efficiency_of_an_ideal_solar_cell_0.5_μm_thick_by_direct_absorption_percent": 0.0}, "ground_state": {"method": "r²SCAN+rVV10", "program": "dft", "energy_above_hull_meV_per_atom": 9, "magnetic_order": "none"}, "notes_on_the_results": {"notes": ["Every transition is moved up by 0.47 eV, which makes the least direct gap 4.06 eV, as in HSE06. The band gap in HSE06 is 3.51 eV, and without phonons nothing is absorbed between the two.", "The transition across r²SCAN+rVV10's least direct gap, at M, is allowed: its Kane energy 2|p|²/m is 2.25 eV, as a mean over polarisations (3.4 across c and 0.00 along c). Another strong transition lies only 0.10 eV higher, and isn't counted.", "Some polarisation reaches 1 per μm at 4.06 eV, and at 4.14 eV all of them do, a spread of 0.08 eV. By axis, it is first reached at 4.06 eV across c and 4.14 eV along c.", "Up to 11 eV, the mean ε₂, smoothed by 0.1 eV, has peaks of 4.4 at 4.7 eV and 7.9 at 6.6 eV.", "Spin–orbit coupling, which is left out, narrows the least direct gap by 0.18 eV, and may move the onsets by as much.", "The remaining notes are on the crystal's structure and ground state.", "The crystal's relaxation began in space group C2/m with 5 atoms in the primitive cell, and ended within 0.03 Å of the higher symmetry of space group P-3m1."]}, "run_times": {"this_property": ["HSE06 single point with band energies (5 atoms, 30 k-points, bands at 6 k-points): 13 s on 16 vCPUs (AMD EPYC).", "r²SCAN+rVV10 single point with independent-particle optics (5 atoms, 72 k-points, 81 bands, k·p interpolation between the k-points): 27 s on 4 vCPUs (AMD EPYC).", "r²SCAN+rVV10 single point with independent-particle optics (5 atoms, 72 k-points, 1 k-point for the optics, 27 empty bands): 11 s on 4 vCPUs (AMD EPYC).", "Together these used 6.0 vCPU-minutes."]}}